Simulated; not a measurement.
{"formula": "Ti2RhC", "space_group": "R-3m", "property": "Bader charges", "method": {"name": "r²SCAN, with Bader's analysis of the density", "program": "our DFT code", "known_error": "In our tests on over 100 crystals, our DFT code's and VASP's mean charges of an element differed by 0.01 e in the median, and by about 0.3 e at most, in perchlorates, where our DFT code's match a calculation with all the electrons."}, "notes": ["A Bader charge is not an oxidation state: in a salt it's usually smaller, and in an alloy it also counts how the atoms share the space.", "Our own script averages the atoms' charges, and gives any maximum of the density on a bond between two like atoms of a non-metal or metalloid to those atoms.", "Electrons between the atoms, as in an electride, count as an atom's unless the density has a maximum there."], "structure": {"cell": {"a": 2.99, "c": 19.634}, "sites": [["Ti", "6c", 0, 0, 0.2284], ["Rh", "3a", 0, 0, 0], ["C", "3b", 0, 0, 0.5]], "relaxed_in": "r²SCAN", "starting_structure": "a calculated one from the Alexandria database"}, "values": {"mean_charges_e": {"Ti": 1.56, "Rh": -1.17, "C": -1.95}, "mean_basin_volumes_Å3": {"Ti": 8.9, "Rh": 20.6, "C": 12.2}}, "ground_state": {"method": "r²SCAN", "program": "our DFT code", "energy_above_hull_meV_per_atom": 116, "magnetic_order": "none"}, "run_times": {"this_property": ["Our DFT code, r²SCAN single point with Bader charges (4 atoms, 5,324 k-points): 28 s on 4 vCPUs (Intel Xeon)."]}}